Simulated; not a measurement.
{"formula": "Ni2In2Ga", "space_group": "Immm", "property": "relaxed structure and formation energy", "method": {"name": "r²SCAN", "program": "dft", "known_error": "On alloys and other crystals with few anions or none in our tests, it missed measured formation enthalpies by 0.05 eV per atom and volumes by 1.5% on average. Its competing phases and elements may have used any of our builds. Put on one zero, their energies agreed within 0.13 meV per atom in nine of ten, but about one magnetic run in fifty ended in another state."}, "notes": ["A learned potential took the relaxation's first steps, and DFT finished it. No distortion of lower symmetry was looked for, except any that an order of spins or orbitals brings, so the crystal may be unstable against one.", "The hull is built from a list of measured and predicted phases of these elements, in the same method. Most of those were relaxed by a learned potential and then loosely by DFT, which in a few left the potential's cell as it was.", "In our tests the cohesive energies of 22 transition metals missed by 0.4 eV per atom on average, and a compound carries its elements' errors in proportion.", "The states at the Fermi level are averaged over about 0.1 eV.", "Our list of phases has no other structure of this formula, so none was compared."], "values": {"formation_energy_eV_per_atom": -0.222, "energy_above_hull_meV_per_atom": 69, "cohesive_energy_eV_per_atom": 3.61, "band_gap_eV": 0.0, "states_at_fermi_level_per_eV_per_atom": 0.4, "unenhanced_sommerfeld_coefficient_mJ_per_K2_per_mol_of_atoms": 0.94, "density_g_per_cm3": 8.68, "volume_Å3_per_atom": 15.95, "magnetic_order": "none", "dimensions_of_bonding": 3, "is_polar": false, "nearest_neighbours_Å": {"Ni–Ga": 2.36, "Ni–In": 2.75}, "neighbours": {"Ni": "2 Ga at 2.36 Å, 2 Ni at 2.50 and 2.66 Å and 6 In (2 at 2.75 and 4 at 2.79 Å)", "In": "6 Ni (2 at 2.75 and 4 at 2.79 Å), 4 Ga (2 at 3.02 and 2 at 3.10 Å) and 5 In (1 at 3.12 and 4 at 3.34 Å)", "Ga": "4 Ni at 2.36 Å and 8 In (4 at 3.02 and 4 at 3.10 Å) [distorted icosahedron]"}, "shortest_distances_of_other_pairs_Å": {"Ga–Ga": 3.89}, "lowest_mixture_of_other_formulas": [{"formula": "Ni2In3", "space_group": "P-3m1", "share_of_atoms": 0.667, "formation_energy_eV_per_atom": -0.223, "structure_is_from": "the Materials Project"}, {"formula": "Ni2Ga3", "space_group": "P-3m1", "share_of_atoms": 0.333, "formation_energy_eV_per_atom": -0.426, "structure_is_from": "the Materials Project"}], "energy_above_that_mixture_meV_per_atom": 69}, "structure": {"cell": {"a": 3.892, "b": 5.166, "c": 7.935}, "sites": [["Ni", "4g", 0, 0.2578, 0], ["In", "4i", 0, 0, 0.3034], ["Ga", "2b", 0, 0.5, 0.5]], "relaxed_in": "r²SCAN", "before_relaxation": {"source": "a calculated one from the Alexandria database", "space_group": "Immm", "cell": {"a": 3.968, "b": 5.232, "c": 7.986}, "sites": [["Ni", "4g", 0, 0.2579, 0], ["In", "4i", 0, 0, 0.3036], ["Ga", "2b", 0, 0.5, 0.5]]}}, "notes_on_the_results": {"notes": ["The formation energy is relative to ferromagnetic fcc Ni, tetragonal In and α-Ga.", "No lower state came from starting with parallel spins."]}, "run_times": {"relaxation_and_ground_state": ["The learned potential PET-OMat, first guess at the structure, which DFT may not use (5 atoms): 13 s on 4 vCPUs (AMD EPYC).", "r²SCAN single point, 5 runs (5 atoms): from 7 s (128 k-points, spin-polarised) to 14 s (1,200 k-points) on 4 vCPUs (AMD EPYC), summing to 55 s.", "r²SCAN relaxation (5 atoms, 576 k-points, 6 steps): 17 s on 4 vCPUs (AMD EPYC).", "r²SCAN relaxation (5 atoms, 1,200 k-points, 5 steps): 9 s on 16 vCPUs (AMD EPYC).", "r²SCAN single point with band energies (5 atoms, 576 k-points, bands at 514 k-points): 10 s on 16 vCPUs (AMD EPYC).", "Together these used 11 vCPU-minutes."]}}